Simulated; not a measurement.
{"formula": "CeRuSi", "space_group": "P4/nmm", "property": "relaxed structure and formation energy", "method": {"name": "r²SCAN", "program": "dft", "known_error": "On alloys and other crystals with few anions or none in our tests, it missed measured formation enthalpies by 0.05 eV per atom and volumes by 1.5% on average."}, "notes": ["A learned potential took the relaxation's first steps, and DFT finished it. No distortion of lower symmetry was looked for, except any that an order of spins or orbitals brings, so the crystal may be unstable against one.", "The hull is built from a list of measured and predicted phases of these elements, in the same method. Most of those were relaxed by a learned potential and then loosely by DFT, which in a few left the potential's cell as it was.", "In our tests the cohesive energies of 22 transition metals missed by 0.4 eV per atom on average, and a compound carries its elements' errors in proportion.", "The states at the Fermi level are averaged over about 0.1 eV.", "The formation energy is relative to fcc Ce, hcp Ru and diamond Si.", "A real form can lie above another if it is made at high pressure or temperature. DFT can also misrank two forms, as r²SCAN puts rutile above anatase, and hcp Co above bcc.", "r²SCAN leaves the 4f electron of trivalent Ce at the Fermi level, which can make an insulator a metal. A partly filled 4f shell has several states in r²SCAN, and a calculation can end in one that is up to 0.1 eV per atom above the lowest.", "r²SCAN can give a metal moments that are too large, or that the real one lacks, and can choose the wrong order.", "The moment on Ce is the spin alone, without the orbital moment, which opposes the spin and is usually larger."], "caution": "Some of these results are doubtful; see the notes after them.", "structure": {"origin_choice": 2, "cell": {"a": 4.212, "c": 6.9}, "sites": [["Ce", "2c", 0.25, 0.25, 0.3201], ["Ru", "2a", 0.75, 0.25, 0], ["Si", "2c", 0.25, 0.25, 0.8262]], "relaxed_in": "r²SCAN", "before_relaxation": {"source": "a measured one from the Crystallography Open Database", "space_group": "P4/nmm", "origin_choice": 2, "cell": {"a": 4.197, "c": 6.894}, "sites": [["Ce", "2c", 0.25, 0.25, 0.324], ["Ru", "2a", 0.75, 0.25, 0], ["Si", "2c", 0.25, 0.25, 0.827]]}}, "values": {"formation_energy_eV_per_atom": -0.83, "energy_above_hull_meV_per_atom": 9, "cohesive_energy_eV_per_atom": 5.81, "band_gap_eV": 0.0, "states_at_fermi_level_per_eV_per_atom": 1.0, "unenhanced_sommerfeld_coefficient_mJ_per_K2_per_mol_of_atoms": 2.36, "density_g_per_cm3": 7.31, "volume_Å3_per_atom": 20.4, "magnetic_order": "ferromagnetic", "kind_of_order_is_decided_in_this_method": false, "net_moment_μB_per_formula_unit": 1.26, "dimensions_of_bonding": 3, "is_polar": false, "nearest_neighbours_Å": {"Ru–Si": 2.42, "Ce–Ru": 3.05}, "neighbours": {"Ce": "4 Ru at 3.05 Å, 6 Si (4 at 3.14, 1 at 3.41 and 1 at 3.49 Å) and 4 Ce at 3.88 Å", "Ru": "4 Si at 2.42 Å, 4 Ru at 2.98 Å and 4 Ce at 3.05 Å", "Si": "4 Ru at 2.42 Å and 6 Ce (4 at 3.14, 1 at 3.41 and 1 at 3.49 Å)"}, "shortest_distances_of_other_pairs_Å": {"Si–Si": 3.82}, "lowest_mixture_of_other_formulas": [{"formula": "CeRu2Si2", "space_group": "I4/mmm", "share_of_atoms": 0.556, "formation_energy_eV_per_atom": -0.944, "structure_is_from": "the Materials Project"}, {"formula": "Ce2RuSi", "space_group": "P6_3cm", "share_of_atoms": 0.444, "formation_energy_eV_per_atom": -0.678, "structure_is_by_analogy": true}], "energy_above_that_mixture_meV_per_atom": -4}, "measured": ["Measured at an unlisted temperature: a = 4.197 Å and c = 6.894 Å (Welter et al., Journal of Alloys and Compounds 202, 165, 1993; COD 1536468). The relaxed volume is 0.8% larger. In the measured cell, the relaxed fractional coordinates put every atom within 0.03 Å of its measured place.", "Measurements find no magnetic order, down to 4.2 K, by magnetic measurements (quoted by Gupta et al., arXiv:1411.4391, 2014).", "The measured Weiss temperature is −90 K, from the magnetic susceptibility, on a polycrystal (Sarkar et al., Journal of Physics: Conference Series, 2010).", "The measured effective moment of the f ion is 2.69 μB, up to 400 K, from the magnetic susceptibility, on a polycrystal (Sarkar et al., Journal of Physics: Conference Series, 2010).", "The measured Sommerfeld coefficient is 220 mJ/K² per mole of formula units (quoted by Chevalier et al., Physical Review B, 2008).", "Another published value of the Sommerfeld coefficient is 175 mJ/K² per mole of formula units, from the specific heat (quoted by Sarkar et al., Journal of Physics: Conference Series, 2010).", "Measured: Sommerfeld coefficient 73.3 mJ/(K² mol of atoms).", "Measured: Sommerfeld coefficient 58.3 mJ/(K² mol of atoms) (from the specific heat).", "Measured: Sommerfeld coefficient 73.3 mJ/(K²·mol of atoms).", "Measured: volume 20.24 Å³/atom (diffraction)."], "notes_on_the_results": {"notes": ["The crystal lies 9 meV per atom above another structure of this formula, one built by analogy with a form of TbRuSi, in space group Pnma. That structure has a formation energy of −0.839 eV per atom and 17.9 Å³ per atom, and is listed with 12 atoms in its primitive cell. On its own mesh of k-points, that structure's gap is zero in r²SCAN.", "The relaxed crystal is itself among the listed phases, one from the Materials Project, and the Materials Project or the COD lists a sample in its space group.", "The magnetic order is undecided, since the lowest states are too close to rank with confidence."]}, "run_times": {"relaxation_and_ground_state": ["r²SCAN single point, 11 runs: from 18 s (6 atoms, 384 k-points, light settings) to 1.9 min (6 atoms, 720 k-points, spin-polarised) on 4 vCPUs (AMD EPYC), summing to 11 min.", "r²SCAN single point, 7 runs (spin-polarised): from 23 s (12 atoms, 200 k-points, light settings) to 2.7 min (24 atoms, 216 k-points) on 16 vCPUs (AMD EPYC), summing to 7.2 min.", "r²SCAN relaxation, 3 runs (spin-polarised): from 55 s (12 atoms, 243 k-points, 5 steps) to 5.0 min (24 atoms, 216 k-points, 4 steps) on 16 vCPUs (AMD EPYC), summing to 6.8 min.", "r²SCAN single point with band energies (6 atoms, 864 k-points, bands at 186 k-points, spin-polarised): 40 s on 16 vCPUs (AMD EPYC).", "Together these used 4.7 vCPU-hours."]}}